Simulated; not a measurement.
{"property": "formation energy and charge levels of a defect in a 2D semiconductor or insulator", "host": "monolayer HfSe₂ (1T)", "formula": "HfSe2", "defect": "Ni on a site of Hf", "symbol": "Ni_Hf", "series": ["Atoms on a site of Hf, in monolayer HfSe₂, with what is put in changing", "Monolayers with Ni on the site of a cation, with the host changing"], "method": "Plane-wave PAW DFT in our DFT code, on a free-standing monolayer that repeats only in its plane, with no symmetry and no vibrations. r²SCAN+rVV10 made 75 rough relaxations in a cell of 36 sites at one k-point, from different sites, remade bonds, random moves and net spins, and from the lowest neutral shapes among 120 relaxations in a learned potential. The search had no starts from the learned potential PET-MAD. In 3,051 other cases its starts gave a neutral form over 0.1 eV (4% of a typical gap) below the other first starts' in 1.0%, and such a form of another defect in 2.4%. That test covered only neutral states. r²SCAN+rVV10 relaxed the lowest few at each charge in the main cell of 108 sites at Γ, and HSE06, which has no dispersion here, relaxed the lowest few of those, and each charge's shape at the next. r²SCAN+rVV10 also tried HSE06's lowest. rev-vdW-DF2 relaxed only r²SCAN+rVV10's lowest, or failing that HSE06's. Each of these three functionals has its own lattice, which is held. Forces were brought under 0.025 eV/Å. The charges from −2 to +2 were tried. The screened hybrid is a single point on HSE06's structure. It is r²SCAN with a share of exact exchange that follows the sheet's calculated screening, from 8% at short range to 100% at long range. Spin–orbit coupling is only in the values that name it, which are single points with any moment along the normal. Each listed charge's lowest state in the main cell was tested by our DFT code's search for lower electronic states. A charged cell is corrected to a lone defect by our own form of the dielectric-slab correction (after Komsa and others, Phys. Rev. X 4, 031044), with r²SCAN+rVV10's static polarisabilities and the far atoms' potentials.", "lab_check_and_known_error": "This kind missed its lab check for levels, sites and ionisation energies, and passed it for the type of doping. The levels were measured by tunnelling in Mo and W dichalcogenides on substrates, while these sheets are free, and are themselves uncertain by 0.1 to 0.35 eV. With spin–orbit shifts added, HSE06's one-electron levels missed 21 measured depths by 0.30 eV on average (14% of the gap, against a mark of 10%), mostly by being shallower, and ordered 87% of clearly different pairs rightly. Its charge transition levels missed 12 by 0.29 eV (15%), the screened hybrid's by 0.27 (14%), and both ordered only 55% rightly. HSE06 had the measured type of doping in 24 of 26 cases, and the site, shape or spin in 10 of 14, some of them measured on thicker crystals, and two hosts' ionisation energies missed by 3% on average. Before doubtful measurements were set aside those were 25 of 29, 10 of 15 and, for three hosts, 6%. No formation energy was checked against a measurement. In r²SCAN+rVV10, and mostly in Mo and W dichalcogenides, a cell about twice as large moved formation energies and levels by 0.02 eV on average (under 1% of the mean energy or gap), though a shallow carrier's can move by 0.2. In that functional VASP repeated 49 formation energies to 0.02 eV on average (0.7% of their mean size), and 99 levels to under 0.01 eV (0.3% of the gap). In 59 cases from across this kind, a search with three times the starts found an HSE06 state that was over 0.1 eV lower (4% of a typical gap) at 10 of 195 charges, by up to 0.85 eV, though at none in a Mo or W dichalcogenide.", "definitions": "A defect counts as named while its guests stay near their sites and no other atom leaves its own by most of a bond. Other defects of the same atoms, such as swaps, weren't searched in full. Charge transition levels are thermodynamic, between the lowest shapes and spins found at each charge, and include the weakly screened energy of charging a sheet in vacuum. Of the band gaps, only the screened hybrid's and G₀W₀'s have that energy too, so a level just beyond another method's edge (a negative depth) can be inside a free sheet's gap. The screened hybrid's depths can be a few tenths of an eV too large, as its gap is mostly wider than G₀W₀'s and lacks spin–orbit coupling. A substrate or a dielectric would narrow the gap, and make donors and acceptors shallower. A carrier spreads over the cell if its mean weight on the outer half of the atoms is over 60% of that on all. A charge that is only such a carrier isn't counted, and a method that doesn't hold a charge has no value for its levels. A defect that is positive at mid-gap acts as a donor, and one that is negative as an acceptor, while a neutral one may still be a deep trap. There two charges are given where a level lies within 0.1 eV, and a neutral defect's spread carrier counts as given up. The screening length is 2π times the in-plane polarisability. One-electron levels are Kohn–Sham eigenvalues above that method's valence band, aligned by the far atoms with no charge correction. They're among the ten bands on either side of the last filled one, less those that spread over the cell. Without spin or spin–orbit coupling each holds two electrons. HSE06's solid reservoirs have r²SCAN+rVV10's cells, which are scaled to its own minimum unless they hold layers, chains or molecules. In a limit that is rich in one of the host's elements, the monolayer sets the other's, and no further compound is considered. A method in which the monolayer is unstable against its elements has no such limits. Heights count from the bent sheet, and nearest atoms are in Å from the defect's middle, with z along the normal. Moments are Hirshfeld's. A small v is a vacancy.", "notes": ["The functionals differ over magnetic metals, and HSE06 suits them least, so formation energies from metallic Ni are less sure, though the levels don't rest on that. In HSE06, r²SCAN+rVV10 and rev-vdW-DF2 that metal has 0.9, 0.7 and 0.6 μB, and a cohesion of 3.4, 4.8 and 4.9 eV an atom.", "In HSE06 the level to the charge +1 lies well inside the valence band, and isn't listed."], "host_values": {"lattice_constants_Å": {"HSE06": [3.771], "r²SCAN+rVV10": [3.755], "rev-vdW-DF2": [3.75]}, "bonds_in_HSE06_Å": {"Hf–Se": [2.68]}, "band_gap_eV": {"HSE06": 1.36, "screened hybrid": 2.06, "r²SCAN+rVV10": 0.95, "rev-vdW-DF2": 0.57, "r²SCAN+rVV10 with spin–orbit coupling": 0.78, "G₀W₀ from r²SCAN, on HSE06's structure": 2.03}, "valence_band_from_the_vacuum_eV": {"HSE06": -6.14, "screened hybrid": -6.49, "r²SCAN+rVV10": -5.9, "rev-vdW-DF2": -5.69, "r²SCAN+rVV10 with spin–orbit coupling": -5.71}, "static_screening_length_in_r²SCAN+rVV10_Å": 133.8, "formation_energy_eV_per_formula_unit": {"HSE06": -4.65, "r²SCAN+rVV10": -4.4, "rev-vdW-DF2": -3.82}}, "formation_energy_when_neutral_eV": {"from fcc Ni and hcp Hf": {"HSE06": 4.88, "r²SCAN+rVV10": 4.8, "rev-vdW-DF2": 4.29}, "on the two limits": "They are lower bounds, since a guest's own compounds with the host's elements may form first, which can raise them by several eV.", "Hf-rich, with Ni from fcc Ni": {"HSE06": 4.88, "r²SCAN+rVV10": 4.8, "rev-vdW-DF2": 4.29}, "Se-rich, with Ni from fcc Ni": {"HSE06": 0.23, "r²SCAN+rVV10": 0.4, "rev-vdW-DF2": 0.46}}, "charge_with_the_Fermi_level_at_mid_gap": {"HSE06": "-1 or -2", "screened hybrid": "-1 or -2", "r²SCAN+rVV10": "-1", "rev-vdW-DF2": "0 or -1"}, "charges_stable_within_the_gap": {"HSE06": [0, -1, -2], "screened hybrid": [0, -1, -2]}, "charge_transition_levels": [{"transition": "(+2/0)", "caution": "Some of these results are doubtful; see the notes after them.", "from_the_vacuum_eV": {"HSE06": -6.69, "screened hybrid": -6.78, "r²SCAN+rVV10": -6.73, "r²SCAN+rVV10 with spin–orbit coupling": -6.71}, "above_the_valence_band_eV": {"HSE06": -0.55, "screened hybrid": -0.29, "r²SCAN+rVV10": -0.83, "r²SCAN+rVV10 with spin–orbit coupling": -1.0}, "below_the_conduction_band_eV": {"HSE06": 1.91, "screened hybrid": 2.34, "r²SCAN+rVV10": 1.78, "r²SCAN+rVV10 with spin–orbit coupling": 1.78}, "notes_on_the_results": {"caution": ["At the charge +2 the carrier is lower when spread over the cell in HSE06 and r²SCAN+rVV10, where a higher state that holds it is counted."]}}, {"transition": "(0/-1)", "from_the_vacuum_eV": {"HSE06": -5.85, "screened hybrid": -5.75, "r²SCAN+rVV10": -5.53, "rev-vdW-DF2": -5.36, "r²SCAN+rVV10 with spin–orbit coupling": -5.52}, "above_the_valence_band_eV": {"HSE06": 0.29, "screened hybrid": 0.75, "r²SCAN+rVV10": 0.37, "rev-vdW-DF2": 0.34, "r²SCAN+rVV10 with spin–orbit coupling": 0.19}, "below_the_conduction_band_eV": {"HSE06": 1.07, "screened hybrid": 1.31, "r²SCAN+rVV10": 0.58, "rev-vdW-DF2": 0.23, "r²SCAN+rVV10 with spin–orbit coupling": 0.59}}, {"transition": "(-1/-2)", "from_the_vacuum_eV": {"HSE06": -5.42, "screened hybrid": -5.37, "r²SCAN+rVV10": -5.14, "rev-vdW-DF2": -4.88, "r²SCAN+rVV10 with spin–orbit coupling": -5.13}, "above_the_valence_band_eV": {"HSE06": 0.72, "screened hybrid": 1.12, "r²SCAN+rVV10": 0.76, "rev-vdW-DF2": 0.81, "r²SCAN+rVV10 with spin–orbit coupling": 0.58}, "below_the_conduction_band_eV": {"HSE06": 0.64, "screened hybrid": 0.93, "r²SCAN+rVV10": 0.2, "rev-vdW-DF2": -0.25, "r²SCAN+rVV10 with spin–orbit coupling": 0.2}}], "agreement_of_the_methods": "HSE06, r²SCAN+rVV10 and rev-vdW-DF2 agree on the sign of the formation energy from the elements, and span 0.59 eV, or 12% of the largest. HSE06, screened hybrid, r²SCAN+rVV10 and rev-vdW-DF2 agree on its charge at mid-gap, though a level lies close to there. From the vacuum, the 3 functionals' (+2/0) levels span 0.09 eV, or 7% of HSE06's gap. From the vacuum, the 4 functionals' (0/-1) levels span 0.49 eV, or 36% of HSE06's gap. From the vacuum, the 4 functionals' (-1/-2) levels span 0.54 eV, or 40% of HSE06's gap.", "states": [{"charge": 2, "method": "HSE06", "net_spin_μB": 0, "structure": "One Ni lies 0.18 Å sideways from a site of Hf, with 6 Se at 2.42 (×2), 2.45 (×3) and 2.48 Å and 1 Hf at 3.48 Å. Around a taken site of Hf, Se–Se has closed from 3.77 to 3.25 Å. Of the host's atoms, these have drawn together: Se–Se from 3.77 to 2.40 Å. Of the host's atoms, these have drawn apart: Hf–Se from 2.68 to 3.49 Å and Hf–Se from 2.68 to 3.84 Å. The sheet bends by 0.2 Å across the cell.", "Bader_charges_e": ["Ni +0.54"], "one_electron_levels_in_the_gap_eV": {"HSE06": ["1.02: empty, 53% on Se, 27% on Ni, 21% on Hf", "1.09: empty, 54% on Se, 27% on Ni, 19% on Hf"], "r²SCAN+rVV10 with spin–orbit coupling": ["0.33 (×2): empty", "0.39 (×2): empty"]}, "charge_correction_eV": 1.72, "nearest_atoms": ["Ni 0.00 0.00 -0.03", "Se 0.08 -2.07 -1.34", "Se 1.85 -0.61 1.45", "Se -1.64 -1.08 1.42", "Se -0.17 1.94 1.40", "Se -1.75 0.84 -1.49", "Se 1.68 0.85 -1.64", "Hf 1.71 3.03 -0.13", "Hf -1.97 3.12 -0.13", "Hf -1.83 -3.39 0.03", "Hf -3.76 -0.15 0.01", "Hf 3.83 -0.23 -0.43", "Se 3.18 1.37 1.66", "Hf 1.91 -3.66 -0.25"]}, {"charge": 0, "method": "HSE06", "net_spin_μB": 0, "structure": "One Ni lies on a site of Hf, with 6 Se at 2.45 Å.", "Bader_charges_e": ["Ni +0.56"], "one_electron_levels_in_the_gap_eV": {"HSE06": ["1.10 (×2): empty, 50% on Se, 26% on Ni, 24% on Hf"], "r²SCAN+rVV10 with spin–orbit coupling": ["0.39 (×4): empty"]}, "nearest_atoms": ["Ni 0.00 0.00 0.00", "Se 1.71 -0.99 1.45", "Se 0.00 1.98 1.45", "Se 0.00 -1.98 -1.45", "Se 1.71 0.99 -1.45", "Se -1.71 -0.99 1.45", "Se -1.72 0.99 -1.45", "Hf -1.87 3.23 0.00", "Hf -3.73 0.00 0.00", "Hf 3.73 0.00 0.00", "Hf 1.87 3.23 0.00", "Hf -1.87 -3.23 0.00", "Hf 1.87 -3.24 0.00"], "next_states_found": [{"higher_by_eV": {"HSE06": 0.06}, "net_spin_μB": 2, "structure": "One Ni lies on a site of Hf, with 6 Se at 2.47 (×4) and 2.76 (×2) Å."}, {"higher_by_eV": {"HSE06": 0.73}, "net_spin_μB": 2, "structure": "One Ni lies 0.05 Å along the normal and 0.22 Å sideways from a site of Hf, with 6 Se at 2.56, 2.62 (×2), 2.64, 2.67 and 2.69 Å and 2 Hf at 3.41 and 3.53 Å. Of the host's atoms, these have drawn together: Se–Se from 3.77 to 2.40 Å. Of the host's atoms, these have drawn apart: Hf–Se from 2.68 to 3.52 Å and Hf–Se from 2.68 to 3.78 Å. The sheet bends by 0.2 Å across the cell."}]}, {"charge": -1, "method": "HSE06", "net_spin_μB": 1, "structure": "One Ni lies on a site of Hf, with 6 Se at 2.48 (×4) and 2.75 (×2) Å. The sheet bends by 0.1 Å across the cell.", "largest_moments_μB": ["Ni 1.12", "Se -0.08", "Se -0.08", "Se -0.08", "Se -0.08", "Se 0.08", "Se 0.08"], "Bader_charges_e": ["Ni +0.70"], "one_electron_levels_in_the_gap_eV": {"HSE06": ["0.74: up, empty, 68% on Se, 17% on Ni, 14% on Hf"], "r²SCAN+rVV10 with spin–orbit coupling": ["0.34: empty"]}, "charge_correction_eV": 0.45, "nearest_atoms": ["Ni 0.00 0.00 0.00", "Se 1.78 -0.97 1.43", "Se -0.06 -2.02 -1.43", "Se -1.78 0.96 -1.43", "Se 0.05 2.02 1.43", "Se 1.88 1.09 -1.69", "Se -1.89 -1.09 1.69", "Hf -1.83 3.17 0.00", "Hf 1.83 -3.17 0.00", "Hf 1.88 3.18 -0.17", "Hf 3.70 0.04 -0.17", "Hf -1.89 -3.19 0.17", "Hf -3.70 -0.04 0.17"], "next_states_found": [{"higher_by_eV": {"HSE06": 0.05}, "net_spin_μB": 1, "structure": "One Ni lies on a site of Hf, with 6 Se at 2.46 (×2), 2.61 (×3) and 2.63 Å."}, {"higher_by_eV": {"HSE06": 0.19}, "net_spin_μB": 3, "structure": "One Ni lies on a site of Hf, with 6 Se at 2.65 (×5) and 2.66 Å."}]}, {"charge": -2, "method": "HSE06", "net_spin_μB": 2, "structure": "One Ni lies on a site of Hf, with 6 Se at 2.65 Å.", "largest_moments_μB": ["Ni 1.50", "Se 0.06", "Se 0.06", "Se 0.06", "Se 0.06", "Se 0.06", "Se 0.06"], "Bader_charges_e": ["Ni +0.81"], "one_electron_levels_in_the_gap_eV": {"HSE06": [], "r²SCAN+rVV10 with spin–orbit coupling": []}, "charge_correction_eV": 1.81, "nearest_atoms": ["Ni 0.00 0.00 0.00", "Se -1.86 -1.07 1.55", "Se 1.86 1.07 -1.55", "Se 1.86 -1.07 1.56", "Se 0.00 -2.15 -1.55", "Se 0.00 2.15 1.56", "Se -1.86 1.07 -1.56", "Hf -1.82 3.16 0.00", "Hf 1.82 -3.16 0.00", "Hf 3.65 0.00 0.00", "Hf 1.83 3.16 0.00", "Hf -3.65 0.00 0.00", "Hf -1.83 -3.16 0.00"]}], "lowest_neutral_shapes_of_the_search": [{"method": "r²SCAN+rVV10, roughly, in the small cell", "above_the_lowest_eV": 0.0, "net_spin_μB": 0, "structure": "One Ni lies on a site of Hf, with 6 Se at 2.47 Å."}, {"method": "r²SCAN+rVV10, roughly, in the small cell", "above_the_lowest_eV": 0.6, "net_spin_μB": 2, "structure": "One Ni lies on a site of Hf, with 6 Se at 2.47 (×2), 2.49 (×2) and 2.73 (×2) Å."}, {"method": "r²SCAN+rVV10, roughly, in the small cell", "above_the_lowest_eV": 1.42, "net_spin_μB": 2, "structure": "One Ni lies 0.06 Å along the normal and 0.15 Å sideways from a site of Hf, with 6 Se at 2.50 (×3), 2.53, 2.59 and 2.76 Å and 2 Hf at 3.51 Å. Of the host's atoms, these have drawn together: Se–Se from 3.75 to 2.46 Å. Of the host's atoms, these have drawn apart: Hf–Se from 2.67 to 3.40 Å and Hf–Se from 2.67 to 3.54 Å."}], "run_times": ["r²SCAN+rVV10 single point in our DFT code (36 atoms): 17 s on 4 vCPUs (AMD EPYC).", "r²SCAN+rVV10 rough relaxations of the search, up to eight in turn, in our DFT code, 21 runs (36 atoms): 36 to 1,224 s each on 4 vCPUs (AMD EPYC 9755).", "relaxations with a learned potential, and not DFT (36 atoms): 7 s on one shared H100.", "r²SCAN+rVV10 single point in our DFT code, 7 runs (108 atoms): 53 to 353 s each on 16 vCPUs (AMD EPYC, AMD EPYC 9755).", "r²SCAN+rVV10 relaxation in our DFT code, 13 runs (108 atoms): 200 to 524 s each on 16 vCPUs (AMD EPYC 9755, Intel Xeon 6975P-C).", "HSE06 single point in our DFT code (108 atoms): 14 s on one H200.", "HSE06 relaxation in our DFT code, 14 runs (108 atoms): 14 to 41 s each on one H100.", "HSE06 search for a lower electronic state in our DFT code, 6 runs (108 atoms): 58 to 180 s each on one H100.", "r²SCAN+rVV10 search for a lower electronic state in our DFT code, 5 runs (108 atoms): 585 to 1,415 s each on 16 vCPUs (AMD EPYC 9755).", "screened hybrid single point in our DFT code (108 atoms): 35 s on one H200.", "screened hybrid single point with a search for a lower electronic state in our DFT code, 5 runs (108 atoms): 68 to 147 s each on one H100.", "rev-vdW-DF2 single point in our DFT code (108 atoms): 38 s on 16 vCPUs (AMD EPYC).", "rev-vdW-DF2 relaxation with a search for a lower electronic state in our DFT code, 5 runs (108 atoms): 140 to 780 s each on 16 vCPUs (AMD EPYC 9755, Intel Xeon 6975P-C).", "r²SCAN+rVV10 spin–orbit single point in our DFT code (108 atoms): 21 s on one H100.", "r²SCAN+rVV10 spin–orbit single point with a search for a lower electronic state in our DFT code, 5 runs (108 atoms): 27 to 47 s each on one H100."]}